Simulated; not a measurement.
{"formula": "RhPd2Cu5", "space_group": "I4/mmm", "property": "plasma frequency and Fermi velocity", "method": {"name": "r²SCAN", "program": "The DFT code and BoltzTraP2 26.3.1", "known_error": "In our tests on 28 metals, its plasma frequencies missed the measured ones by 13% in the median and were mostly too high, most of all in the magnets Fe and FeSn, at 1.7 and 2.6 times the measured."}, "notes": ["BoltzTraP2 interpolated the bands from 187 irreducible k-points. The sums over the Fermi surface are at 300 K, without spin–orbit coupling. The plasma frequency is Drude's, unscreened. All electrons are taken to have one mean free path λ, which isn't calculated. Correlations that make electrons heavier are left out.", "These are the figures of the magnetic order that is given, and can change much with that order."], "caution": "The crystal's structure or ground state is in some doubt; see the notes after the results.", "structure": {"cell": {"a": 4.187, "c": 11.603}, "sites": [["Rh", "2a", 0, 0, 0], ["Pd", "4e", 0, 0, 0.25], ["Cu", "2b", 0, 0, 0.5], ["Cu", "8g", 0, 0.5, 0.1192]], "relaxed_in": "r²SCAN", "starting_structure": "a calculated one from the Alexandria database"}, "values": {"plasma_frequency_eV": 4.14, "rms_fermi_velocity_1e5_m_per_s": 3.72, "resistivity_times_mean_free_path_1e-16_ohm_m2": 13.4, "lowest_plasma_frequency_eV": 3.99, "highest_plasma_frequency_eV": 4.41, "resistivity_times_mean_free_path_along_best_axis_1e-16_ohm_m2": 11.5, "resistivity_times_mean_free_path_along_worst_axis_1e-16_ohm_m2": 14.6, "spin_polarisation_of_current_percent": 29}, "ground_state": {"method": "r²SCAN", "program": "dft", "energy_above_hull_meV_per_atom": 61, "magnetic_order": "ferromagnetic", "kind_of_order_is_decided_in_this_method": false}, "notes_on_the_results": {"notes": ["The plasma frequency is 3.99 eV in the ab plane and 4.41 along c, with a root mean square of 4.14.", "The resistivity times λ is 14.6 × 10⁻¹⁶ Ω m² in the ab plane and 11.5 along c, with a harmonic mean of 13.4.", "The mean plasma frequency is 3.32 eV for the majority spin and 2.47 eV for the minority spin, which add in squares. In these sums the two spins have 0.19 and 0.41 states per eV and atom, with root-mean-square velocities of 5.24 and 2.70 × 10⁵ m/s. With one relaxation time, the current's spin polarisation is 29%, in favour of the majority spin.", "The remaining notes are on the crystal's structure and ground state.", "The crystal's relaxation moved far from the starting structure.", "The magnetic order is undecided, since the lowest states are too close to rank with confidence. DFT often gives a metal weak moments that the real one lacks, so this one's may not be real."]}, "run_times": {"this_property": ["r²SCAN single point with band energies, 3 runs (8 atoms, 864 k-points, spin-polarised): from 15 s (bands at 87 k-points) to 23 s (bands at 320 k-points) on 16 vCPUs, summing to 54 s.", "BoltzTraP2, band interpolation and Boltzmann transport, 2 runs (8 atoms, 13 bands): 11 s (187 irreducible k-points) and 14 s (87 irreducible k-points) on 4 vCPUs (AMD EPYC).", "Together these used 16 vCPU-minutes."]}}